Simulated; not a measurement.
{"layers_of": "Cp", "formula": "C5H5", "series": "Only the coverage changes.", "abbreviations": {"Cp": "cyclopentadienyl, C5H5"}, "face": "ε-TaN(10-11)", "about": "Part of a network of reactions for the thermal atomic layer deposition of TaN on itself. The slab was cut from the crystal at rev-vdW-DF2's lattice (a = 5.210, c = 2.913 Å), and is 9.2 Å thick, with its lowest 58% of atoms held and N outermost. In rev-vdW-DF2 it had the lowest surface energy of 12 endings with the film's own formula, of 4 low-index faces that aren't polar, each in its smallest cell. In rev-vdW-DF2's tests of this slab with Cl, CO and an adatom, a finer k-mesh than the energies' moved an energy of adsorption by up to 0.02 eV (0.7%), a wider cell (where the site was the same) by 0.006 eV (0.3%), and more held layers by 0.03 eV (1.1%), where the percentages are of those energies' mean size. Vibrations are taken on a rigid slab, so by the reduced mass the stretch of a bond to one of its N, other than H's, can be a quarter or more too low. The film is taken to be this form of the crystal, though it may grow in another, or be amorphous.", "method": "Plane-wave PAW DFT in our DFT code. rev-vdW-DF2 made the structures and vibrations, from starts that learned potentials proposed, and r²SCAN+rVV10, optB88-vdW and RPBE are single points on those structures. optB88-vdW is close kin to rev-vdW-DF2, so their agreement shows little. RPBE has no dispersion, so it binds large fragments too weakly, to the slab and to each other. A star marks what is adsorbed. Energies are electronic, with no zero-point energy unless they say so. PET-MAD ran with D3 dispersion. The slab is Ta84N84, with its lowest 98 atoms held, in a cell of 1.96 nm² by 27.5 Å, with a dipole correction. Its k-mesh is 2×2 shifted for structures and 2×2 shifted for energies, which are extrapolated from a Gaussian smearing of 0.2 eV. Each energy had a search for lower electronic states. rev-vdW-DF2's also tested for a magnet, and the other methods have spin only where it found one. Each layer is the lowest that was found with every copy whole and touching the slab, and with no atom of the slab over about 1.8 Å from its site. It has to repeat with the cell, so an order that doesn't fit is missed. Copies may not come within bonding distance, of about 1.25 single bonds, except by metal, Si or B atoms, or as bare P. Nothing here tests a layer against breaking up, or against a compound of the film. The cell holds only a few copies, and some counts can't pack evenly in it. So where the binding jumps, and by how much, depends on the cell as well as on the ligand. ", "known_errors": ["Against 9 binding energies of H, O and small molecules on Ru, Rh and Ir, derived from measurements, the mean absolute error was 0.33 eV (29% of the mean size) in rev-vdW-DF2, 0.49 (43%) in r²SCAN+rVV10, 0.33 (29%) in optB88-vdW and 0.29 (25%) in RPBE. In rev-vdW-DF2, all of them were too strong. RPBE's error is mostly that of NH₃ and two alkanes, which it binds too weakly or not at all. In rev-vdW-DF2, 7 differences between them of over 0.2 eV (0.61 on average) were 25% off, and 100% had the right sign. So rev-vdW-DF2 missed our pass mark (0.2 eV and 25%, with differences under 50% off and 85% right in sign). Trends between faces are barely tested. No measured case had a halogen, a precursor or a large ligand, or was on Mo or a compound.", "Against the 7 densest layers seen in vacuum on Ru and Rh, the mean absolute error was 0.10 of a layer (17% of the mean size) in rev-vdW-DF2, 0.14 (23%) in r²SCAN+rVV10, 0.10 (17%) in optB88-vdW and 0.08 (14%) in RPBE. Ours end where one more molecule binds by under 30 kT, partly at assumed temperatures, and Cl's and Br's were 56% and 31% too dense in rev-vdW-DF2, though slow sticking may limit the measured ones. Against 2 measured falls of binding with coverage on Ru, the mean absolute error was 0.18 eV (41% of the mean size) in rev-vdW-DF2, 0.15 (34%) in r²SCAN+rVV10, 0.18 (40%) in optB88-vdW and 0.07 (16%) in RPBE. So rev-vdW-DF2 met our pass mark (20% in the layers, and 0.2 eV and 50% in the falls). No measured case was of a large ligand, or on Mo or a compound.", "For 42 random fragments and faces, a search twice as long from another seed differed by 0.010 eV a copy on average over 216 counts (4% of their mean change with coverage), and 0.24 at worst, where no atom of the slab had moved by over 0.8 Å. Where one had, it was 0.037 eV a copy on average over 69 counts (11% of their mean change with coverage), and 0.23 at worst.", "In 54 random cases with no spin in the narrower cells, VASP's r²SCAN+rVV10 gave the changes in a copy's mean energy with coverage within 0.011 eV of this program's on average (2.4% of their mean size), and 0.05 eV at worst."], "search": "At each count the learned potential PET-MAD began 48 to 96 relaxations, of ordered and random arrangements and of changes to the lowest. Another learned potential also ranked the lowest, with short anneals. DFT relaxed up to 4 of each count, and a lower one may exist.", "reaction": "5 CH4(g) → (Cp)* + 7.5 H2(g)", "how_to_read": "A further copy's energy is the mean for those added since the row before. Structures have z from the clean slab's highest atom, and leave out H. Distances between copies leave out H.", "clean_face_in_rev-vdW-DF2": {"sides_Å": [[14.96, 0.0], [-5.21, 13.09]], "repeats_of_its_smallest_cell": 7, "work_function_eV": 4.27, "highest_atoms_Å": "N 0.51 12.79 -2.36; N 2.09 3.45 -2.36; N 4.13 9.05 -2.36; N 11.39 1.58 -2.36; N 7.76 5.31 -2.36; N 9.80 10.92 -2.36; N -1.53 7.18 -2.36; N 1.72 10.31 -1.82; N 3.30 0.96 -1.82; N 5.34 6.57 -1.82; N 7.38 12.18 -1.82; N 8.97 2.83 -1.82; N 11.01 8.44 -1.82; N -0.32 4.70 -1.82; Ta 3.79 10.96 -1.22; Ta 5.38 1.61 -1.22; Ta 7.42 7.22 -1.22; Ta 9.46 12.83 -1.22; Ta 11.04 3.48 -1.22; Ta -1.88 9.09 -1.22; Ta 1.75 5.35 -1.22; Ta 1.30 8.51 -0.89; Ta -2.33 12.25 -0.89; Ta 4.93 4.77 -0.89; Ta 6.97 10.38 -0.89; Ta 8.55 1.03 -0.89; Ta 10.60 6.64 -0.89; Ta -0.74 2.90 -0.89; N -0.83 10.91 -0.83; N 0.76 1.56 -0.83; N 2.80 7.17 -0.83; N 4.84 12.78 -0.83; N 6.43 3.43 -0.83; N 8.47 9.04 -0.83; N 12.10 5.30 -0.83; Ta 1.07 11.96 -0.56; Ta 2.66 2.61 -0.56; Ta 4.70 8.22 -0.56; Ta 11.95 0.74 -0.56; Ta 8.32 4.48 -0.56; Ta 10.36 10.09 -0.56; Ta -0.97 6.35 -0.56; N -0.46 8.18 0.00; N -4.08 11.92 0.00; N 3.17 4.44 0.00; N 5.21 10.05 0.00; N 6.80 0.70 0.00; N 8.84 6.31 0.00; N 12.47 2.57 0.00"}, "layers": [{"copies": 1, "per_nm²": 0.5, "each_further_copy_eV": {"rev-vdW-DF2": 3.68, "r²SCAN+rVV10": 4.11, "optB88-vdW": 3.69, "RPBE": 5.65, "range": "1.97 eV, 46% of their mean size (0.43 eV without RPBE)", "signs": "agree"}, "in_rev-vdW-DF2": {"copies_by_their_bonds": {"C to 1 Ta (×2); C to 2 Ta; C to 3 Ta; H to 1 Ta": 1}, "bonds_to_the_slab_Å": {"C–Ta": "2.29 to 2.66", "H–Ta": "2.27"}, "mean_bader_charge_e": -0.98, "work_function_eV": 4.0, "largest_move_of_a_slab_atom_Å": 0.15, "structure_Å": "C 5.18 7.61 1.69; C 6.48 7.33 1.02; C 6.59 5.81 0.92; C 5.29 5.31 1.40; C 4.50 6.39 1.85"}}, {"copies": 2, "per_nm²": 1.0, "each_further_copy_eV": {"rev-vdW-DF2": 3.75, "r²SCAN+rVV10": 4.23, "optB88-vdW": 3.69, "RPBE": 5.51, "range": "1.82 eV, 42% of their mean size (0.54 eV without RPBE)", "signs": "agree"}, "mean_of_all_copies_eV": {"rev-vdW-DF2": 3.72, "r²SCAN+rVV10": 4.17, "optB88-vdW": 3.69, "RPBE": 5.58}, "in_rev-vdW-DF2": {"copies_by_their_bonds": {"C to 1 Ta (×5)": 1, "C to 1 Ta (×2); C to 2 Ta; C to 3 Ta; H to 1 Ta": 1}, "bonds_to_the_slab_Å": {"C–Ta": "2.31 to 2.66", "H–Ta": "2.27"}, "to_the_nearest_other_copy_Å": "4.23", "mean_bader_charge_e": -0.72, "work_function_eV": 3.73, "largest_move_of_a_slab_atom_Å": 0.26, "structure_Å": "C 0.39 5.56 1.59; C -0.57 4.49 1.46; C -1.85 5.01 1.73; C -1.72 6.38 2.04; C -0.34 6.71 2.01; C 5.21 7.62 1.71; C 6.50 7.33 1.02; C 6.58 5.81 0.92; C 5.29 5.32 1.41; C 4.52 6.42 1.87"}}, {"copies": 3, "per_nm²": 1.5, "each_further_copy_eV": {"rev-vdW-DF2": 3.8, "r²SCAN+rVV10": 4.24, "optB88-vdW": 3.79, "RPBE": 5.84, "range": "2.05 eV, 46% of their mean size (0.45 eV without RPBE)", "signs": "agree"}, "mean_of_all_copies_eV": {"rev-vdW-DF2": 3.74, "r²SCAN+rVV10": 4.19, "optB88-vdW": 3.73, "RPBE": 5.67}, "in_rev-vdW-DF2": {"copies_by_their_bonds": {"C to 1 Ta (×2); C to 2 Ta; C to 3 Ta; H to 1 Ta": 2, "C to 1 Ta (×5)": 1}, "bonds_to_the_slab_Å": {"C–Ta": "2.29 to 2.67", "H–Ta": "2.26 to 2.27"}, "to_the_nearest_other_copy_Å": "3.78 to 4.24", "mean_bader_charge_e": -0.84, "work_function_eV": 3.56, "largest_move_of_a_slab_atom_Å": 0.26, "structure_Å": "C 7.26 13.25 1.71; C 8.54 12.95 1.02; C 8.62 11.44 0.91; C 7.32 10.95 1.39; C 6.56 12.05 1.86; C 5.13 7.55 1.67; C 6.45 7.29 1.01; C 6.59 5.78 0.91; C 5.32 5.24 1.42; C 4.50 6.30 1.86; C 2.42 11.16 1.59; C 1.46 10.10 1.46; C 0.18 10.62 1.73; C 0.31 11.99 2.04; C 1.70 12.31 2.02"}}, {"copies": 4, "per_nm²": 2.0, "each_further_copy_eV": {"rev-vdW-DF2": 3.99, "r²SCAN+rVV10": 4.52, "optB88-vdW": 3.91, "RPBE": 5.8, "range": "1.89 eV, 41% of their mean size (0.61 eV without RPBE)", "signs": "agree"}, "mean_of_all_copies_eV": {"rev-vdW-DF2": 3.8, "r²SCAN+rVV10": 4.27, "optB88-vdW": 3.77, "RPBE": 5.7}, "in_rev-vdW-DF2": {"copies_by_their_bonds": {"C to 1 Ta (×2); C to 2 Ta; C to 3 Ta; H to 1 Ta": 2, "C to 1 Ta (×5)": 2}, "bonds_to_the_slab_Å": {"C–Ta": "2.31 to 2.67", "H–Ta": "2.26"}, "to_the_nearest_other_copy_Å": "3.76 to 3.96", "mean_bader_charge_e": -0.76, "work_function_eV": 3.39, "largest_move_of_a_slab_atom_Å": 0.26, "structure_Å": "C 7.26 13.24 1.71; C 8.54 12.94 1.02; C 8.62 11.43 0.91; C 7.33 10.94 1.40; C 6.56 12.03 1.87; C 5.17 7.57 1.69; C 6.47 7.29 1.02; C 6.59 5.78 0.91; C 5.31 5.26 1.42; C 4.52 6.33 1.88; C 0.37 5.59 1.62; C -0.55 4.49 1.47; C -1.85 4.97 1.72; C -1.77 6.35 2.03; C -0.39 6.71 2.04; C 2.41 11.24 1.64; C 1.49 10.15 1.49; C 0.18 10.64 1.72; C 0.28 12.02 2.04; C 1.66 12.37 2.03"}}, {"copies": 5, "per_nm²": 2.6, "each_further_copy_eV": {"rev-vdW-DF2": 4.47, "r²SCAN+rVV10": 4.98, "optB88-vdW": 4.31, "RPBE": 6.31, "range": "2.00 eV, 40% of their mean size (0.67 eV without RPBE)", "signs": "agree"}, "mean_of_all_copies_eV": {"rev-vdW-DF2": 3.94, "r²SCAN+rVV10": 4.42, "optB88-vdW": 3.88, "RPBE": 5.82}, "in_rev-vdW-DF2": {"copies_by_their_bonds": {"C to 1 Ta (×5)": 4, "C to 1 Ta (×2); C to 2 Ta; C to 3 Ta; H to 1 Ta": 1}, "bonds_to_the_slab_Å": {"C–Ta": "2.29 to 2.71", "H–Ta": "2.27"}, "to_the_nearest_other_copy_Å": "3.32 to 3.75", "mean_bader_charge_e": -0.61, "work_function_eV": 3.28, "largest_move_of_a_slab_atom_Å": 0.26, "structure_Å": "C 9.69 3.63 1.58; C 8.65 2.64 1.47; C 7.42 3.26 1.77; C 7.67 4.62 2.08; C 9.08 4.83 2.01; C 2.51 11.17 1.58; C 1.60 10.06 1.43; C 0.30 10.51 1.72; C 0.37 11.88 2.07; C 1.73 12.27 2.04; C -1.86 5.10 1.75; C -1.74 6.48 2.06; C -0.35 6.79 2.03; C 0.37 5.65 1.61; C -0.58 4.58 1.48; C 1.83 1.65 1.89; C 2.31 2.93 2.22; C 3.70 2.96 1.98; C 4.09 1.70 1.47; C 2.92 0.86 1.45; C 6.52 11.91 1.91; C 7.14 13.15 1.67; C 8.45 12.87 0.99; C 8.58 11.35 0.91; C 7.32 10.84 1.47"}}, {"copies": 6, "per_nm²": 3.1, "each_further_copy_eV": {"rev-vdW-DF2": 4.34, "r²SCAN+rVV10": 4.83, "optB88-vdW": 4.2, "RPBE": 6.44, "range": "2.24 eV, 45% of their mean size (0.63 eV without RPBE)", "signs": "agree"}, "mean_of_all_copies_eV": {"rev-vdW-DF2": 4.0, "r²SCAN+rVV10": 4.49, "optB88-vdW": 3.93, "RPBE": 5.92}, "in_rev-vdW-DF2": {"copies_by_their_bonds": {"C to 1 Ta (×5)": 6}, "bonds_to_the_slab_Å": {"C–Ta": "2.45 to 2.58"}, "to_the_nearest_other_copy_Å": "3.27 to 3.41", "mean_bader_charge_e": -0.52, "work_function_eV": 3.16, "largest_move_of_a_slab_atom_Å": 0.26, "structure_Å": "C 0.22 10.77 1.80; C 0.56 12.09 2.17; C 1.96 12.25 2.00; C 2.49 11.05 1.48; C 1.41 10.11 1.40; C 3.91 6.85 1.76; C 4.12 8.20 2.12; C 5.51 8.48 2.01; C 6.16 7.32 1.51; C 5.16 6.29 1.40; C 9.47 8.92 1.80; C 9.82 10.24 2.17; C 11.22 10.39 2.00; C 11.75 9.18 1.48; C 10.65 8.25 1.39; C 5.76 12.65 1.75; C 5.95 14.01 2.07; C 7.35 14.27 2.05; C 8.01 13.09 1.64; C 7.01 12.07 1.50; C 0.37 5.48 1.54; C -0.64 4.47 1.40; C -1.89 5.02 1.74; C -1.67 6.37 2.13; C -0.28 6.64 2.04; C 4.11 1.82 1.51; C 3.12 0.78 1.40; C 1.87 1.30 1.76; C 2.05 2.66 2.13; C 3.44 2.96 2.02"}}, {"copies": 7, "per_nm²": 3.6, "each_further_copy_eV": {"rev-vdW-DF2": 4.22, "r²SCAN+rVV10": 4.67, "optB88-vdW": 4.13, "RPBE": 6.46, "range": "2.33 eV, 48% of their mean size (0.54 eV without RPBE)", "signs": "agree"}, "mean_of_all_copies_eV": {"rev-vdW-DF2": 4.03, "r²SCAN+rVV10": 4.51, "optB88-vdW": 3.96, "RPBE": 6.0}, "in_rev-vdW-DF2": {"copies_by_their_bonds": {"C to 1 Ta (×5)": 7}, "bonds_to_the_slab_Å": {"C–Ta": "2.45 to 2.56"}, "to_the_nearest_other_copy_Å": "3.30", "mean_bader_charge_e": -0.54, "work_function_eV": 3.06, "largest_move_of_a_slab_atom_Å": 0.25, "structure_Å": "C 5.90 12.59 1.79; C 6.18 13.92 2.17; C 7.58 14.14 2.02; C 8.16 12.96 1.49; C 7.10 11.98 1.39; C 0.23 10.68 1.78; C 0.48 12.03 2.16; C 1.87 12.27 2.02; C 2.48 11.10 1.49; C 1.45 10.10 1.39; C 3.85 6.99 1.80; C 4.15 8.32 2.18; C 5.54 8.52 2.02; C 6.11 7.34 1.49; C 5.05 6.37 1.39; C 7.48 3.20 1.78; C 7.73 4.54 2.16; C 9.12 4.78 2.02; C 9.73 3.62 1.50; C 8.70 2.62 1.39; C 9.51 8.83 1.79; C 9.78 10.16 2.16; C 11.18 10.39 2.02; C 11.77 9.22 1.49; C 10.73 8.23 1.39; C 0.45 5.49 1.49; C -0.59 4.50 1.39; C -1.81 5.09 1.79; C -1.54 6.43 2.16; C -0.15 6.66 2.02; C 1.80 1.37 1.79; C 2.09 2.71 2.17; C 3.49 2.91 2.02; C 4.07 1.73 1.49; C 3.01 0.76 1.39"}}, {"copies": 8, "per_nm²": 4.1, "each_further_copy_eV": {"rev-vdW-DF2": 8.64, "r²SCAN+rVV10": 9.49, "optB88-vdW": 8.58, "RPBE": 10.26, "range": "1.68 eV, 18% of their mean size (0.91 eV without RPBE)", "signs": "agree"}, "mean_of_all_copies_eV": {"rev-vdW-DF2": 4.61, "r²SCAN+rVV10": 5.13, "optB88-vdW": 4.54, "RPBE": 6.53}, "in_rev-vdW-DF2": {"copies_by_their_bonds": {"C to 1 Ta (×3); C to 2 Ta; C to 3 Ta": 2, "C to 1 Ta (×5)": 2, "C to 1 Ta": 1, "C to 1 Ta; C to 2 Ta; H to 1 Ta": 1, "C to 2 Ta; H to 1 Ta": 1, "C to 1 Ta (×2)": 1}, "bonds_to_the_slab_Å": {"C–Ta": "2.25 to 2.79", "H–Ta": "2.06 to 2.17"}, "to_the_nearest_other_copy_Å": "2.95 to 3.27", "mean_bader_charge_e": -0.66, "work_function_eV": 3.68, "largest_move_of_a_slab_atom_Å": 0.29, "structure_Å": "C 11.54 6.26 2.06; C 11.40 6.83 3.30; C 12.71 6.91 3.89; C 13.62 6.37 3.03; C 12.94 5.95 1.79; C 3.22 2.16 1.68; C 4.43 1.82 0.92; C 4.50 0.31 0.86; C 3.14 -0.11 1.24; C 2.43 1.01 1.76; C 6.01 8.44 3.08; C 6.88 8.26 2.01; C 6.29 7.35 1.06; C 5.00 6.97 1.63; C 4.87 7.64 2.87; C 1.72 11.48 1.73; C 2.91 11.10 0.95; C 2.91 9.59 0.87; C 1.57 9.21 1.35; C 0.91 10.35 1.85; C 1.09 3.95 2.80; C 0.38 4.19 1.65; C 0.83 5.46 1.02; C 1.93 5.88 1.92; C 2.06 5.00 2.96; C 9.65 3.86 1.69; C 8.91 2.65 1.50; C 7.56 2.92 1.72; C 7.40 4.29 2.03; C 8.71 4.86 2.08; C 12.18 -0.98 1.49; C 11.16 -0.09 1.93; C 11.76 1.15 2.25; C 13.15 1.04 1.98; C 13.42 -0.26 1.49; C 10.24 9.21 1.69; C 9.74 10.17 2.62; C 10.82 10.83 3.22; C 12.00 10.29 2.69; C 11.69 9.31 1.72"}}], "denser_layers": "The search stopped once further copies bound over 3.5 eV more weakly than a lone one on PET-MAD. Beyond 7 in the cell further copies bind over 3.5 eV more weakly than a lone one in rev-vdW-DF2, so those rows are forced packings. A real layer may saturate well before that.", "whether_the_methods_agree_on_further_copies": {"margin_eV": 0.05, "on_each_member's_sign": {"agree": 8, "disagree": 0}, "on_each_pair's_order": {"agree": 22, "disagree": 3, "too_close_to_tell": 3}}, "run_times": ["a search for a fragment's layers with the learned potential PET-MAD (248 atoms): 3,895 s on 16 vCPUs (AMD EPYC).", "anneals by molecular dynamics, and relaxations with a learned potential, and not DFT, 8 runs (178 to 248 atoms): 112 to 191 s each on one shared H100.", "relaxations with a learned potential, and not DFT, 8 runs (178 to 248 atoms): 2 to 4 s each on one shared H100.", "rev-vdW-DF2 relaxation of a slab in our DFT code, 33 runs (168 to 248 atoms): 202 to 6,834 s each on 16 vCPUs (AMD EPYC, Intel Xeon).", "a run of our DFT code that needed more memory, 9 runs (168 to 248 atoms): 238 to 744 s each on 16 vCPUs (AMD EPYC, Intel Xeon).", "rev-vdW-DF2 single point on a slab in our DFT code, with a search for lower electronic states, 9 runs (168 to 248 atoms): 724 to 2,090 s each on 32 vCPUs (AMD EPYC, Intel Xeon).", "r²SCAN+rVV10 single point on a slab in our DFT code, with a search for lower electronic states, 9 runs (168 to 248 atoms): 489 to 2,227 s each on 16 vCPUs (AMD EPYC, Intel Xeon).", "optB88-vdW single point on a slab in our DFT code, with a search for lower electronic states, 9 runs (168 to 248 atoms): 189 to 496 s each on 16 vCPUs (AMD EPYC, Intel Xeon).", "RPBE single point on a slab in our DFT code, with a search for lower electronic states, 9 runs (168 to 248 atoms): 151 to 431 s each on 16 vCPUs (AMD EPYC, Intel Xeon).", "rev-vdW-DF2 single point on a slab in our DFT code, with a search for lower electronic states (168 atoms): 192 s on 16 vCPUs (AMD EPYC)."]}